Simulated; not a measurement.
{"series": "A free film of monoclinic (P2₁/c) HfO2 with (001) faces, 6 layers of cations thick, bare", "what_changes": "the strain", "about": "These values are gathered from the members' own records, and the series may have further members that aren't given here. A pair of members is compared in the methods that have both. The methods disagree on it if two put it in opposite orders, each by more than any stated margin, and it's otherwise too close to tell if one is within that margin. Signs are counted likewise. A percentage is null where the mean size is within the margin. Agreement between methods doesn't show that they're right.", "quantities": [{"quantity": "the mean surface energy of its two faces, in J/m²", "methods_and_checks": ["Single points, in VASP unless another code is named, on r²SCAN+rVV10 structures that the learned potential PET-MAD searched, at 0 K with static nuclei. One-shot HSE06 is HSE06's energy and levels on r²SCAN+rVV10's orbitals, without self-consistency. r²SCAN+rVV10's bare surface energies, as means over Wulff shapes, against 17 measured on oxides, nearly all by calorimetry on powders: 28% off on average (our mark is 25%), and 7 are too large in size; the changes between them are 79% off (mark 50%), and 37 of 49 go the right way. This missed our marks. The measurements disagree too: monoclinic ZrO2 has 3.45 J/m² by its heat of solution (Radha et al., 2009), and 1.93 by that of adsorbing water (Drazin and Castro, 2015). r²SCAN+rVV10's shifts of the outer atoms, against 18 from diffraction on TiO2, Al2O3, MgO and ZnO: 64% off on average (our mark is 40%), and 12 are too large in size; 16 of 18 have the right sign. This missed our marks. A search with twice the effort, from another seed, found a lower form, by over 0.02 J/m², in 0 of 40 bare films that keep their phase. The largest gain was 0.00 J/m², or 0% of their mean surface energy. The records give the forms so found, but a film with no such start may have missed as much."], "members": [{"member": "at -3% biaxial strain", "r²SCAN+rVV10": 1.869, "r²SCAN": 1.603, "PBEsol": 1.547, "LDA": 1.859, "one-shot HSE06": 1.458, "HSE06": 1.455}, {"member": "at -1.5% biaxial strain", "r²SCAN+rVV10": 1.966, "r²SCAN": 1.697, "PBEsol": 1.637, "LDA": 1.942, "one-shot HSE06": 1.549, "HSE06": 1.545}, {"member": "at its crystal's own lattice", "r²SCAN+rVV10": 2.033, "r²SCAN": 1.767, "PBEsol": 1.699, "LDA": 1.988, "one-shot HSE06": 1.617, "HSE06": 1.612}, {"member": "at +1.5% biaxial strain", "r²SCAN+rVV10": 2.067, "r²SCAN": 1.806, "PBEsol": 1.73, "LDA": 2.001, "one-shot HSE06": 1.652, "HSE06": 1.647}, {"member": "at +3% biaxial strain", "r²SCAN+rVV10": 2.05, "r²SCAN": 1.771, "PBEsol": 1.691, "LDA": 1.95, "one-shot HSE06": 1.567, "HSE06": 1.559}, {"member": "with its lattice free", "r²SCAN+rVV10": 1.819, "r²SCAN": 1.571, "PBEsol": 1.509, "LDA": 1.757, "one-shot HSE06": 1.401, "HSE06": 1.397}], "agreement": {"margin": 0.02, "all methods": {"on_each_member's_sign": {"agree": 6, "disagree": 0}, "on_each_pair's_order": {"agree": 11, "disagree": 0, "too_close_to_tell": 4}}, "r²SCAN against r²SCAN+rVV10": {"on_each_member's_sign": {"agree": 6, "disagree": 0}, "on_each_pair's_order": {"agree": 13, "disagree": 0, "too_close_to_tell": 2}, "mean_difference": -0.265, "mean_absolute_difference_as_percent_of_the_mean_size": 13.5, "mean_absolute_difference_in_changes_between_members_as_percent_of_their_mean_size": 9.7}, "PBEsol against r²SCAN+rVV10": {"on_each_member's_sign": {"agree": 6, "disagree": 0}, "on_each_pair's_order": {"agree": 13, "disagree": 0, "too_close_to_tell": 2}, "mean_difference": -0.332, "mean_absolute_difference_as_percent_of_the_mean_size": 16.9, "mean_absolute_difference_in_changes_between_members_as_percent_of_their_mean_size": 15.9}, "LDA against r²SCAN+rVV10": {"on_each_member's_sign": {"agree": 6, "disagree": 0}, "on_each_pair's_order": {"agree": 11, "disagree": 0, "too_close_to_tell": 4}, "mean_difference": -0.0512, "mean_absolute_difference_as_percent_of_the_mean_size": 2.6, "mean_absolute_difference_in_changes_between_members_as_percent_of_their_mean_size": 32.1}, "one-shot HSE06 against r²SCAN+rVV10": {"on_each_member's_sign": {"agree": 6, "disagree": 0}, "on_each_pair's_order": {"agree": 12, "disagree": 0, "too_close_to_tell": 3}, "mean_difference": -0.427, "mean_absolute_difference_as_percent_of_the_mean_size": 21.7, "mean_absolute_difference_in_changes_between_members_as_percent_of_their_mean_size": 20.0}, "HSE06 against r²SCAN+rVV10": {"on_each_member's_sign": {"agree": 6, "disagree": 0}, "on_each_pair's_order": {"agree": 12, "disagree": 0, "too_close_to_tell": 3}, "mean_difference": -0.431, "mean_absolute_difference_as_percent_of_the_mean_size": 21.9, "mean_absolute_difference_in_changes_between_members_as_percent_of_their_mean_size": 21.1}}}, {"quantity": "the film's energy over the compound's usual crystal, in meV per cation", "methods_and_checks": ["Single points, in VASP unless another code is named, on r²SCAN+rVV10 structures that the learned potential PET-MAD searched, at 0 K with static nuclei. One-shot HSE06 is HSE06's energy and levels on r²SCAN+rVV10's orbitals, without self-consistency. r²SCAN+rVV10's bare surface energies, as means over Wulff shapes, against 17 measured on oxides, nearly all by calorimetry on powders: 28% off on average (our mark is 25%), and 7 are too large in size; the changes between them are 79% off (mark 50%), and 37 of 49 go the right way. This missed our marks. The measurements disagree too: monoclinic ZrO2 has 3.45 J/m² by its heat of solution (Radha et al., 2009), and 1.93 by that of adsorbing water (Drazin and Castro, 2015). r²SCAN+rVV10's shifts of the outer atoms, against 18 from diffraction on TiO2, Al2O3, MgO and ZnO: 64% off on average (our mark is 40%), and 12 are too large in size; 16 of 18 have the right sign. This missed our marks. A search with twice the effort, from another seed, found a lower form, by over 0.02 J/m², in 0 of 40 bare films that keep their phase. The largest gain was 0.00 J/m², or 0% of their mean surface energy. The records give the forms so found, but a film with no such start may have missed as much."], "members": [{"member": "at -3% biaxial strain", "r²SCAN+rVV10": 573.3, "r²SCAN": 512.8, "PBEsol": 486.9, "LDA": 531.4, "one-shot HSE06": 464.9, "HSE06": 463.0}, {"member": "at -1.5% biaxial strain", "r²SCAN+rVV10": 545.7, "r²SCAN": 478.8, "PBEsol": 457.7, "LDA": 519.6, "one-shot HSE06": 434.4, "HSE06": 432.9}, {"member": "at its crystal's own lattice", "r²SCAN+rVV10": 557.6, "r²SCAN": 484.7, "PBEsol": 466.0, "LDA": 545.2, "one-shot HSE06": 443.3, "HSE06": 442.1}, {"member": "at +1.5% biaxial strain", "r²SCAN+rVV10": 605.5, "r²SCAN": 526.6, "PBEsol": 508.3, "LDA": 604.9, "one-shot HSE06": 488.0, "HSE06": 486.9}, {"member": "at +3% biaxial strain", "r²SCAN+rVV10": 680.4, "r²SCAN": 588.4, "PBEsol": 569.5, "LDA": 685.5, "one-shot HSE06": 538.2, "HSE06": 536.2}, {"member": "with its lattice free", "r²SCAN+rVV10": 498.9, "r²SCAN": 430.8, "PBEsol": 413.7, "LDA": 481.8, "one-shot HSE06": 384.3, "HSE06": 383.2}], "agreement": {"margin": 3.0, "all methods": {"on_each_member's_sign": {"agree": 6, "disagree": 0}, "on_each_pair's_order": {"agree": 14, "disagree": 1}}, "r²SCAN against r²SCAN+rVV10": {"on_each_member's_sign": {"agree": 6, "disagree": 0}, "on_each_pair's_order": {"agree": 15, "disagree": 0}, "mean_difference": -73.2, "mean_absolute_difference_as_percent_of_the_mean_size": 12.7, "mean_absolute_difference_in_changes_between_members_as_percent_of_their_mean_size": 18.0}, "PBEsol against r²SCAN+rVV10": {"on_each_member's_sign": {"agree": 6, "disagree": 0}, "on_each_pair's_order": {"agree": 15, "disagree": 0}, "mean_difference": -93.2, "mean_absolute_difference_as_percent_of_the_mean_size": 16.2, "mean_absolute_difference_in_changes_between_members_as_percent_of_their_mean_size": 14.9}, "LDA against r²SCAN+rVV10": {"on_each_member's_sign": {"agree": 6, "disagree": 0}, "on_each_pair's_order": {"agree": 14, "disagree": 1}, "mean_difference": -15.5, "mean_absolute_difference_as_percent_of_the_mean_size": 3.0, "mean_absolute_difference_in_changes_between_members_as_percent_of_their_mean_size": 28.7}, "one-shot HSE06 against r²SCAN+rVV10": {"on_each_member's_sign": {"agree": 6, "disagree": 0}, "on_each_pair's_order": {"agree": 15, "disagree": 0}, "mean_difference": -118.0, "mean_absolute_difference_as_percent_of_the_mean_size": 20.5, "mean_absolute_difference_in_changes_between_members_as_percent_of_their_mean_size": 17.0}, "HSE06 against r²SCAN+rVV10": {"on_each_member's_sign": {"agree": 6, "disagree": 0}, "on_each_pair's_order": {"agree": 15, "disagree": 0}, "mean_difference": -120.0, "mean_absolute_difference_as_percent_of_the_mean_size": 20.7, "mean_absolute_difference_in_changes_between_members_as_percent_of_their_mean_size": 17.0}}}, {"quantity": "the film's gap, in eV", "methods_and_checks": ["Single points, in VASP unless another code is named, on r²SCAN+rVV10 structures that the learned potential PET-MAD searched, at 0 K with static nuclei. One-shot HSE06 is HSE06's energy and levels on r²SCAN+rVV10's orbitals, without self-consistency. The crystals' ionisation energies in HSE06, one-shot or self-consistent, against 9 from photoemission on oxides and GaN: 7% off on average (our mark is 10%), and 3 are too large in size; the changes between them are 71% off (mark 50%), and 24 of 27 go the right way. This missed our marks. A search with twice the effort, from another seed, found a lower form, by over 0.02 J/m², in 0 of 40 bare films that keep their phase. The largest gain was 0.00 J/m², or 0% of their mean surface energy. The records give the forms so found, but a film with no such start may have missed as much. One-shot gaps are wider than self-consistent ones by 10% in TiO2, 32% in CeO2, and within 5% of them in our other compounds that had both."], "members": [{"member": "at -3% biaxial strain", "r²SCAN+rVV10": 4.35, "one-shot HSE06": 5.57, "HSE06": 5.46}, {"member": "at -1.5% biaxial strain", "r²SCAN+rVV10": 4.25, "one-shot HSE06": 5.46, "HSE06": 5.34}, {"member": "at its crystal's own lattice", "r²SCAN+rVV10": 4.18, "one-shot HSE06": 5.39, "HSE06": 5.26}, {"member": "at +1.5% biaxial strain", "r²SCAN+rVV10": 4.16, "one-shot HSE06": 5.36, "HSE06": 5.22}, {"member": "at +3% biaxial strain", "r²SCAN+rVV10": 4.34, "one-shot HSE06": 5.59, "HSE06": 5.45}, {"member": "with its lattice free", "r²SCAN+rVV10": 4.6, "one-shot HSE06": 5.85, "HSE06": 5.73}], "agreement": {"margin": 0.05, "all methods": {"on_each_member's_sign": {"agree": 6, "disagree": 0}, "on_each_pair's_order": {"agree": 13, "disagree": 0, "too_close_to_tell": 2}}, "one-shot HSE06 against r²SCAN+rVV10": {"on_each_member's_sign": {"agree": 6, "disagree": 0}, "on_each_pair's_order": {"agree": 13, "disagree": 0, "too_close_to_tell": 2}, "mean_difference": 1.22, "mean_absolute_difference_as_percent_of_the_mean_size": 28.4, "mean_absolute_difference_in_changes_between_members_as_percent_of_their_mean_size": 13.6}, "HSE06 against r²SCAN+rVV10": {"on_each_member's_sign": {"agree": 6, "disagree": 0}, "on_each_pair's_order": {"agree": 13, "disagree": 0, "too_close_to_tell": 2}, "mean_difference": 1.1, "mean_absolute_difference_as_percent_of_the_mean_size": 25.4, "mean_absolute_difference_in_changes_between_members_as_percent_of_their_mean_size": 16.4}}}, {"quantity": "the crystal's ionisation energy through the film's faces, as their mean, in eV", "methods_and_checks": ["Single points, in VASP unless another code is named, on r²SCAN+rVV10 structures that the learned potential PET-MAD searched, at 0 K with static nuclei. One-shot HSE06 is HSE06's energy and levels on r²SCAN+rVV10's orbitals, without self-consistency. The crystals' ionisation energies in HSE06, one-shot or self-consistent, against 9 from photoemission on oxides and GaN: 7% off on average (our mark is 10%), and 3 are too large in size; the changes between them are 71% off (mark 50%), and 24 of 27 go the right way. This missed our marks. A search with twice the effort, from another seed, found a lower form, by over 0.02 J/m², in 0 of 40 bare films that keep their phase. The largest gain was 0.00 J/m², or 0% of their mean surface energy. The records give the forms so found, but a film with no such start may have missed as much. One-shot gaps are wider than self-consistent ones by 10% in TiO2, 32% in CeO2, and within 5% of them in our other compounds that had both."], "members": [{"member": "at -3% biaxial strain", "r²SCAN+rVV10": 8.09, "one-shot HSE06": 8.82, "HSE06": 8.82}, {"member": "at -1.5% biaxial strain", "r²SCAN+rVV10": 7.91, "one-shot HSE06": 8.65, "HSE06": 8.64}, {"member": "at its crystal's own lattice", "r²SCAN+rVV10": 7.78, "one-shot HSE06": 8.52, "HSE06": 8.5}, {"member": "at +1.5% biaxial strain", "r²SCAN+rVV10": 7.67, "one-shot HSE06": 8.41, "HSE06": 8.38}, {"member": "at +3% biaxial strain", "r²SCAN+rVV10": 7.55, "one-shot HSE06": 8.29, "HSE06": 8.26}, {"member": "with its lattice free", "r²SCAN+rVV10": 8.05, "one-shot HSE06": 8.79, "HSE06": 8.79}], "agreement": {"margin": 0.05, "all methods": {"on_each_member's_sign": {"agree": 6, "disagree": 0}, "on_each_pair's_order": {"agree": 14, "disagree": 0, "too_close_to_tell": 1}}, "one-shot HSE06 against r²SCAN+rVV10": {"on_each_member's_sign": {"agree": 6, "disagree": 0}, "on_each_pair's_order": {"agree": 14, "disagree": 0, "too_close_to_tell": 1}, "mean_difference": 0.738, "mean_absolute_difference_as_percent_of_the_mean_size": 9.4, "mean_absolute_difference_in_changes_between_members_as_percent_of_their_mean_size": 1.3}, "HSE06 against r²SCAN+rVV10": {"on_each_member's_sign": {"agree": 6, "disagree": 0}, "on_each_pair's_order": {"agree": 14, "disagree": 0, "too_close_to_tell": 1}, "mean_difference": 0.723, "mean_absolute_difference_as_percent_of_the_mean_size": 9.2, "mean_absolute_difference_in_changes_between_members_as_percent_of_their_mean_size": 5.5}}}, {"quantity": "the mean surface stress, in N/m", "methods_and_checks": ["Single points, in VASP unless another code is named, on r²SCAN+rVV10 structures that the learned potential PET-MAD searched, at 0 K with static nuclei. One-shot HSE06 is HSE06's energy and levels on r²SCAN+rVV10's orbitals, without self-consistency. It hasn't been checked against measurements. A search with twice the effort, from another seed, found a lower form, by over 0.02 J/m², in 0 of 40 bare films that keep their phase. The largest gain was 0.00 J/m², or 0% of their mean surface energy. The records give the forms so found, but a film with no such start may have missed as much."], "members": [{"member": "at -3% biaxial strain", "r²SCAN+rVV10": 5.22}, {"member": "at -1.5% biaxial strain", "r²SCAN+rVV10": 4.74}, {"member": "at its crystal's own lattice", "r²SCAN+rVV10": 3.75}, {"member": "at +1.5% biaxial strain", "r²SCAN+rVV10": 2.57}, {"member": "at +3% biaxial strain", "r²SCAN+rVV10": -1.26}]}]}